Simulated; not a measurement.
{"formula": "Sr3LaSi8", "space_group": "P-4m2", "property": "optical response and colour of a metal", "method": {"name": "r²SCAN", "program": "dft", "known_error": "In our tests on 21 metals, its reflectance near 633 nm missed the measured one by 4 percentage points in the median, but by 19 to 28 in copper, TiN and AuAl₂, and in an earlier test by 38 in VN."}, "notes": ["The spectrum is that of independent particles, without local fields or spin–orbit coupling. The free electrons' damping isn't calculated, but taken as 0.1 eV. The transitions between bands are smeared by 0.1 eV, and their lifetimes, which would smooth peaks and dips, are left out.", "A reflectance is a flat surface's at normal incidence, and the colour is that of its mirror reflection in daylight. They and ε are means over polarisations. The film is free-standing and has that mean ε, and the sunlight is AM1.5G. The sphere is far smaller than the wavelength, and a value for a range is a mean over photon energy. The dip is the lowest clear local minimum from 390 to 750 nm, and its place is only rough.", "r²SCAN misplaces the f levels of La, so the transitions from or to them are unreliable.", "The lowest plasmon is taken as the first energy at which ε₁ rises through zero with an ε₂ under 2, or under 5 if that zero is sharp. The strongest peak of energy loss can lie far higher. Over 8 eV ε₁ often grazes zero, so the plasmon can be many eV wide, and another zero could have counted. Its energy hasn't been tested against measurement."], "values": {"unscreened_plasma_energy_of_free_electrons_eV": 3.28, "least_unscreened_plasma_energy_over_polarisations_eV": 2.04, "polarisation_of_plasmon_and_onset": "across c", "lowest_plasmon_eV": 14.05, "interband_onset_eV": null, "reflectance_percent": {"450 nm": 42, "550 nm": 46, "633 nm": 51, "650 nm": 52}, "permittivity_at_633_nm": {"ε1": -1.2, "ε2": 14}, "dip_in_reflectance": {"wavelength_nm": 410, "reflectance_percent": 41}, "interband_ε2": {"0.5 eV": 43, "0.75 eV": 40, "1 eV": 38, "1.25 eV": 28, "1.5 eV": 20, "2 eV": 14, "3 eV": 11, "5 eV": 8.2}, "plasmonic_quality_−ε1/ε2_at_633_nm": 0.09, "colour_CIELAB": {"L*": 74, "a*": 3, "b*": 5, "C*": 6}, "sunlight_absorbed_by_an_opaque_piece_percent": 44, "daylight_through_a_10_nm_film_percent": 34, "width_of_hyperbolic_range_eV": 0.0, "absorption_of_a_small_sphere_in_water_um2_per_um3": {"400 to 700 nm": 20, "700 to 1350 nm": 5.8}, "mean_interband_ε2_from_800_to_2500_nm": 33}, "structure": {"cell": {"a": 4.447, "c": 13.705}, "sites": [["Sr", "1a", 0, 0, 0], ["Sr", "2g", 0, 0.5, 0.2492], ["La", "1c", 0.5, 0.5, 0.5], ["Si", "2e", 0, 0, 0.4163], ["Si", "2f", 0.5, 0.5, 0.0847], ["Si", "2g", 0, 0.5, 0.6635], ["Si", "2g", 0, 0.5, 0.8339]], "relaxed_in": "r²SCAN", "starting_structure": "a calculated one, made by putting other elements into a structure from the Materials Project or the Crystallography Open Database and relaxing it with the learned potential PET-OMat"}, "ground_state": {"method": "r²SCAN", "program": "dft", "energy_above_hull_meV_per_atom": 3, "magnetic_order": "none"}, "notes_on_the_results": {"notes": ["The free electrons' plasma energy is 3.28 eV (3.7 across c and 2.0 along c). The plasmon is given for light polarised across c, where the crystal conducts best. That polarisation's ε₁ first rises through zero at 2.34 eV, but with an ε₂ of 9.8 that is too damped to count as a plasmon. The lowest zero that is sharp, or has little loss, is the plasmon at 14.05 eV.", "For light polarised across c, the ε₂ of the transitions between bands is already over 1 at 0.3 eV, the lowest energy that is looked at, so no onset is given. A clear window, in which it stays under 1 just above the plasmon, is looked for only where the plasmon lies under 5 eV.", "At 633 nm, by axis, ε is −3.1 + 11i across c and 2.7 + 20i along c.", "The absorption of a small sphere of it in water has no strong, clear peak between 0.5 and 5 eV, but rises to 63 μm² per μm³ by 5 eV. The sphere's plasmon needs ε₁ near −3.5 and a small ε₂.", "From 0.33 eV to 2.33 eV, ε₁ is negative for one polarisation and positive for another, and that is the widest of several such stretches. But to count as hyperbolic it has to be larger in size than ε₂ in both, and no such range is 0.05 eV wide. Within that stretch it comes nearest at 0.56 eV, where ε is −30 + 52i across c and 17 + 32i along c."]}, "run_times": {"this_property": ["r²SCAN single point with independent-particle optics (12 atoms, 256 k-points, 104 empty bands, k·p interpolation between the k-points): 24 min on 4 vCPUs (AMD EPYC)."]}}